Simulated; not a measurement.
{"formula": "Pb2Pm2O7", "space_group": "Fd-3m", "property": "relaxed structure and formation energy", "method": {"name": "r²SCAN", "program": "our DFT code", "known_error": "On compounds of trivalent lanthanides with 4f in the core in our tests, it missed measured volumes by 1.5% and five formation enthalpies by 0.1 eV per atom on average. Its competing phases and elements may have used any of our builds. Put on one zero, their energies agreed within 0.13 meV per atom in nine of ten, but about one magnetic run in fifty ended in another state."}, "notes": ["A learned potential took the relaxation's first steps, and DFT finished it. No distortion of lower symmetry was looked for, except any that an order of spins or orbitals brings, so the crystal may be unstable against one.", "The values with spin–orbit coupling rest on a further run, with no atom moved. All the others leave it out. In our tests on four compounds of Pb, formation energies lay 0.12 eV per atom below measured enthalpies on average without the coupling, and 0.03 below with it.", "The hull is built from a list of measured and predicted phases of these elements, in the same method. Most of those were relaxed by a learned potential and then loosely by DFT, which in a few left the potential's cell as it was.", "The density takes Pm's mass number as 145.", "A label such as O1 counts that element's sites, in the structure's order.", "The formation energy is relative to fcc Pb, double hcp Pm and O₂ molecules.", "Our list of phases has no other structure of this formula, so none was compared.", "Pm is calculated as trivalent, with its 4f electrons held in the core, so their moment and levels are left out. Its PAW file is pslibrary's, regenerated with an added f projector that was set by agreement with VASP.", "Holding 4f in the core leaves false steps in formation energy from one lanthanide to the next. In our tests against measurement, and relative to La₂O₃, the sesquioxides in plain r²SCAN are bound too weakly by 0.4 eV for each Pr, 0.25 for Nd and 0.1 for Sm, and too strongly by up to 0.1 for Tb to Er and 0.2 for Tm. Gd's and Lu's, with 4f in the valence, are 0.15 and 0.2 too weak on that scale. The steps are smaller in alloys. The energy above the hull mostly cancels these steps. A frozen 4f shell overstates the lanthanides' contraction. In our r²SCAN tests against measured cells, insulators' volumes were typically 2% too large with Pr or Nd and 1 to 2% too small with Dy to Tm, against 0.5% too large with Y, La or Lu.", "Promethium has no stable isotope, so this crystal is radioactive.", "The gap in r²SCAN is typically 20 to 30% too narrow, by our tests.", "Its values with spin–orbit coupling are our DFT code's without it, plus the changes that VASP finds in r²SCAN, since our DFT code can't add it with our PAW files that hold 4f electrons in the core."], "structure": {"origin_choice": 2, "cell": {"a": 10.842}, "sites": [["Pb", "16c", 0, 0, 0], ["Pm", "16d", 0.5, 0.5, 0.5], ["O", "8b", 0.375, 0.375, 0.375], ["O", "48f", 0.3431, 0.125, 0.125]], "relaxed_in": "r²SCAN", "before_relaxation": {"source": "a calculated one from the Alexandria database", "space_group": "Fd-3m", "origin_choice": 2, "cell": {"a": 10.943}, "sites": [["Pb", "16c", 0, 0, 0], ["Pm", "16d", 0.5, 0.5, 0.5], ["O", "8b", 0.375, 0.375, 0.375], ["O", "48f", 0.3449, 0.125, 0.125]]}}, "values": {"formation_energy_eV_per_atom": -2.3, "energy_above_hull_meV_per_atom": 0, "band_gap_eV": 1.46, "gap_is_direct": true, "least_direct_gap_eV": 1.46, "density_g_per_cm3": 8.51, "volume_Å3_per_atom": 14.48, "magnetic_order_without_4f_moments": "none", "formation_energy_with_spin_orbit_eV_per_atom": -2.26, "band_gap_with_spin_orbit_eV": 1.42, "least_direct_gap_with_spin_orbit_eV": 1.42, "dimensions_of_bonding": 3, "is_polar": false, "nearest_neighbours_Å": {"Pb–O": 2.17, "Pm–O": 2.35}, "neighbours": {"Pb": "6 O at 2.17 Å [PbO₆ octahedron, angles 79 to 101°]", "Pm": "8 O (2 at 2.35 and 6 at 2.56 Å) [distorted PmO₈ cube]", "O1": "4 Pm at 2.35 Å", "O2": "2 Pb at 2.17 Å (124° apart) and 2 Pm at 2.56 Å"}, "shortest_distances_of_other_pairs_Å": {"Pb–Pb": 3.83, "Pb–Pm": 3.83, "Pm–Pm": 3.83}, "lowest_mixture_of_other_formulas": [{"formula": "Pm2O2(O2)", "space_group": "C2/m", "share_of_atoms": 0.545, "formation_energy_eV_per_atom": -3.118, "structure_is_by_analogy": true}, {"formula": "Pb3O4", "space_group": "P4_2/mbc", "share_of_atoms": 0.318, "formation_energy_eV_per_atom": -1.166, "structure_is_from": "the Materials Project"}, {"formula": "PbO2", "space_group": "P4_2/mnm", "share_of_atoms": 0.136, "formation_energy_eV_per_atom": -0.964, "structure_is_from": "the Materials Project"}], "energy_above_that_mixture_meV_per_atom": -97}, "notes_on_the_results": {"notes": ["Through its 6 O, Pb shares edges with 6 Pm, and corners with 6 Pb (Pb–O–Pb 124°). Through its 8 O, Pm shares edges with 6 Pb and 6 Pm.", "The relaxed crystal is itself among the listed phases, one built by analogy with a form of Pb₂Tb₂O₇.", "No moments survive from a start with parallel spins.", "The band gap is direct, at Γ.", "In VASP's r²SCAN, the gap with spin–orbit coupling is 1.42 eV, against 1.46 eV without it."]}, "run_times": {"relaxation_and_ground_state": ["The learned potential PET-OMat, first guess at the structure, which DFT may not use (22 atoms): 8 s on 4 vCPUs (Intel Xeon).", "Our DFT code, r²SCAN single point, 2 runs (22 atoms): 12 s (3×3×3 k-mesh, spin-polarised) and 18 s (5×5×5 k-mesh) on 4 vCPUs (Intel Xeon).", "Our DFT code, r²SCAN relaxation (22 atoms, 3×3×3 k-mesh, 5 steps): 21 s on 4 vCPUs (Intel Xeon).", "Our DFT code, r²SCAN single point with band energies, 2 runs (22 atoms, 3×3×3 k-mesh): 14 s (bands at 2 k-points) and 22 s (bands at 20 k-points) on 4 vCPUs (Intel Xeon)."]}}